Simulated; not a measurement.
{"formula": "CsSmCdSe3", "space_group": "Cmcm", "property": "the gap and the moments in a hybrid functional", "method": {"name": "a hybrid functional, starting from the crystal as relaxed in r²SCAN+rVV10", "program": "dft", "settings": {"hybrid": "r2SCANh"}, "run_in": "r²SCANh", "as_run": ["The DFT code calculated the crystal as relaxed in r²SCAN+rVV10, with no atom moved, in r²SCANh, which has 10% exact exchange at every range, with the rest of exchange and correlation from r²SCAN."], "in_general": "Bands and any moments are made self-consistent in the hybrid from the ground state's magnetic order, with atoms held and without spin–orbit coupling. The less a crystal screens, the more exact exchange it needs. In our tests against 125 nonmagnetic solids' measured gaps, HSE06 was mostly nearer where PBE0 gave under 5 eV, which averaged 0.5 too wide. PBE0 was nearer above. Beyond 6.5 eV both fell short. The DFT code gives the levels and the moments, and our own scripts find the band edges among them.", "caveats": ["The 4f electrons of Sm are held in the core, so these bands lack their levels, some of which may really lie inside a gap.", "Our PAW files hold the 4f electrons of Sm in the core, as those of a trivalent ion, so its 4f moments and levels are left out unless a method treats that shell by name."]}, "notes": ["The DFT code calculated the crystal as relaxed in r²SCAN+rVV10, with no atom moved, in r²SCANh, which has 10% exact exchange at every range, with the rest of exchange and correlation from r²SCAN.", "The 4f electrons of Sm are held in the core, so these bands lack their levels, some of which may really lie inside a gap."], "structure": {"cell": {"a": 4.306, "b": 15.795, "c": 11.225}, "sites": [["Cs", "4c", 0, 0.2572, 0.25], ["Sm", "4a", 0, 0, 0], ["Cd", "4c", 0, 0.5419, 0.25], ["Se", "4c", 0, 0.9399, 0.25], ["Se", "8f", 0, 0.3771, 0.5483]], "relaxed_in": "r²SCAN+rVV10", "starting_structure": "a measured one from the Crystallography Open Database"}, "values": {"band_gap_by_r²SCANh_in_eV": 3.15}, "notes_on_the_results": {"notes": ["Band gap (r²SCANh): 3.15 eV, indirect, from Γ to the zone-boundary point k = (0, 1, 0). The least direct gap is 3.17 eV, at Γ. r²SCAN+rVV10's own gap is 2.56 eV, and direct. Here k is in the reciprocal axes of the conventional cell."]}, "run_times": {"this_calculation": ["r²SCANh single point with band energies (12 atoms, 24 k-points, bands at 3 k-points): 1.7 min on 16 vCPUs (AMD EPYC)."]}}